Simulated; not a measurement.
{"formula": "ZrTiPd2Cu2In2", "space_group": "P-4m2", "property": "relaxed structure and formation energy", "method": {"name": "r²SCAN", "program": "dft", "known_error": "On alloys and other crystals with few anions or none in our tests, it missed measured formation enthalpies by 0.05 eV per atom and volumes by 1.5% on average. Its competing phases and elements may have used any of our builds. Put on one zero, their energies agreed within 0.13 meV per atom in nine of ten, but about one magnetic run in fifty ended in another state."}, "notes": ["A learned potential took the relaxation's first steps, and DFT finished it. No distortion of lower symmetry was looked for, except any that an order of spins or orbitals brings, so the crystal may be unstable against one.", "The hull is built from a list of measured and predicted phases of these elements, in the same method. Most of those were relaxed by a learned potential and then loosely by DFT, which in a few left the potential's cell as it was.", "In our tests the cohesive energies of 22 transition metals missed by 0.4 eV per atom on average, and a compound carries its elements' errors in proportion.", "The states at the Fermi level are averaged over about 0.1 eV.", "A label such as In1 counts that element's sites, in the structure's order.", "Our list of phases has no other structure of this formula, so none was compared."], "structure": {"cell": {"a": 4.519, "c": 6.431}, "sites": [["Zr", "1a", 0, 0, 0], ["Ti", "1c", 0.5, 0.5, 0.5], ["Pd", "2g", 0, 0.5, 0.2605], ["Cu", "2g", 0, 0.5, 0.7349], ["In", "1b", 0.5, 0.5, 0], ["In", "1d", 0, 0, 0.5]], "relaxed_in": "r²SCAN", "before_relaxation": {"source": "a calculated one from the Open Quantum Materials Database", "space_group": "P-4m2", "cell": {"a": 4.553, "c": 6.459}, "sites": [["Zr", "1a", 0, 0, 0], ["Ti", "1c", 0.5, 0.5, 0.5], ["Pd", "2g", 0, 0.5, 0.2631], ["Cu", "2g", 0, 0.5, 0.739], ["In", "1b", 0.5, 0.5, 0], ["In", "1d", 0, 0, 0.5]]}}, "values": {"formation_energy_eV_per_atom": -0.462, "energy_above_hull_meV_per_atom": 11, "cohesive_energy_eV_per_atom": 4.36, "band_gap_eV": 0.0, "states_at_fermi_level_per_eV_per_atom": 0.42, "unenhanced_sommerfeld_coefficient_mJ_per_K2_per_mol_of_atoms": 1.0, "density_g_per_cm3": 8.96, "volume_Å3_per_atom": 16.42, "magnetic_order": "none", "dimensions_of_bonding": 3, "is_polar": false, "nearest_neighbours_Å": {"Cu–In": 2.72, "Ti–Cu": 2.72, "Pd–In": 2.73, "Ti–Pd": 2.73, "Zr–Pd": 2.81}, "neighbours": {"Zr": "4 Pd at 2.81 Å, 4 Cu at 2.83 Å and 6 In (4 at 3.20 and 2 at 3.22 Å)", "Ti": "4 Cu at 2.72 Å, 4 Pd at 2.73 Å and 6 In (4 at 3.20 and 2 at 3.22 Å)", "Pd": "2 Ti at 2.73 Å, 4 In (2 at 2.73 and 2 at 2.81 Å), 2 Zr at 2.81 Å and 5 Cu (1 at 3.05 and 4 at 3.20 Å)", "Cu": "2 Ti at 2.72 Å, 4 In (2 at 2.72 and 2 at 2.83 Å), 2 Zr at 2.83 Å and 5 Pd (1 at 3.05 and 4 at 3.20 Å)", "In1": "4 Pd at 2.81 Å, 4 Cu at 2.83 Å, 4 Zr at 3.20 Å and 2 Ti at 3.22 Å", "In2": "4 Cu at 2.72 Å, 4 Pd at 2.73 Å, 4 Ti at 3.20 Å and 2 Zr at 3.22 Å"}, "lowest_mixture_of_other_formulas": [{"formula": "ZrPdCuIn", "space_group": "F-43m", "share_of_atoms": 0.5, "formation_energy_eV_per_atom": -0.532, "structure_is_from": "our own calculations"}, {"formula": "TiPdCu", "space_group": "Pnma", "share_of_atoms": 0.188, "formation_energy_eV_per_atom": -0.456, "structure_is_by_analogy": true}, {"formula": "Pd2In3", "space_group": "P-3m1", "share_of_atoms": 0.156, "formation_energy_eV_per_atom": -0.556, "structure_is_from": "the Materials Project"}, {"formula": "Ti2Cu2In", "space_group": "P4_2/mnm", "share_of_atoms": 0.156, "formation_energy_eV_per_atom": -0.223, "structure_is_by_analogy": true}], "energy_above_that_mixture_meV_per_atom": 11}, "notes_on_the_results": {"notes": ["The formation energy is relative to ω-Zr (lower in r²SCAN than its usual form), ω-Ti (lower in r²SCAN than its usual form), fcc Pd (ferromagnetic in r²SCAN, unlike the real metal; the moments lower that metal by about 10 meV per Pd atom), fcc Cu and tetragonal In.", "No lower state came from starting with parallel or opposed spins."]}, "run_times": {"relaxation_and_ground_state": ["The learned potential PET-MAD, first guess at the structure, which DFT may not use (8 atoms): 9 s on 4 vCPUs (Intel Xeon).", "r²SCAN single point, 9 runs: from 10 s (8 atoms, 256 k-points, light settings) to 41 s (16 atoms, 128 k-points, spin-polarised, light settings) on 4 vCPUs (AMD EPYC), summing to 3.6 min.", "r²SCAN single point (16 atoms, 128 k-points, spin-polarised, light settings): 18 s on 16 vCPUs (AMD EPYC).", "r²SCAN relaxation (8 atoms, 256 k-points, 5 steps): 25 s on 4 vCPUs (AMD EPYC).", "r²SCAN single point with band energies (8 atoms, 360 k-points, bands at 160 k-points): 33 s on 4 vCPUs (AMD EPYC).", "Together these used 24 vCPU-minutes."]}}